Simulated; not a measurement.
{"formula": "Ni4BP", "space_group": "P4/mmm", "property": "optical response and colour of a metal", "method": {"name": "r²SCAN", "program": "dft", "known_error": "In our tests on 21 metals, its reflectance near 633 nm missed the measured one by 4 percentage points in the median, but by 19 to 28 in copper, TiN and AuAl₂, and in an earlier test by 38 in VN."}, "notes": ["The spectrum is that of independent particles, without local fields or spin–orbit coupling. The free electrons' damping isn't calculated, but taken as 0.1 eV. The transitions between bands are smeared by 0.1 eV, and their lifetimes, which would smooth peaks and dips, are left out.", "A reflectance is a flat surface's at normal incidence, and the colour is that of its mirror reflection in daylight. They and ε are means over polarisations. The film is free-standing and has that mean ε, and the sunlight is AM1.5G. The sphere is far smaller than the wavelength, and a value for a range is a mean over photon energy.", "The lowest plasmon is taken as the first energy at which ε₁ rises through zero with an ε₂ under 2, or under 5 if that zero is sharp. The strongest peak of energy loss can lie far higher. Over 8 eV ε₁ often grazes zero, so the plasmon can be many eV wide, and another zero could have counted. Its energy hasn't been tested against measurement."], "values": {"unscreened_plasma_energy_of_free_electrons_eV": 5.77, "least_unscreened_plasma_energy_over_polarisations_eV": 5.24, "polarisation_of_plasmon_and_onset": "along c", "lowest_plasmon_eV": 19.27, "interband_onset_eV": null, "reflectance_percent": {"450 nm": 49, "550 nm": 52, "633 nm": 58, "650 nm": 58}, "permittivity_at_633_nm": {"ε1": -4.7, "ε2": 16}, "interband_ε2": {"0.5 eV": 60, "0.75 eV": 35, "1 eV": 26, "1.25 eV": 23, "1.5 eV": 21, "2 eV": 16, "3 eV": 11, "5 eV": 7.3}, "plasmonic_quality_−ε1/ε2_at_633_nm": 0.29, "colour_CIELAB": {"L*": 78, "a*": 5, "b*": 4, "C*": 6}, "sunlight_absorbed_by_an_opaque_piece_percent": 37, "daylight_through_a_10_nm_film_percent": 31, "width_of_hyperbolic_range_eV": 0.0, "absorption_of_a_small_sphere_in_water_um2_per_um3": {"400 to 700 nm": 19, "700 to 1350 nm": 5.1}, "mean_interband_ε2_from_800_to_2500_nm": 30}, "structure": {"cell": {"a": 3.5, "c": 5.144}, "sites": [["Ni", "4i", 0, 0.5, 0.2339], ["B", "1a", 0, 0, 0], ["P", "1d", 0.5, 0.5, 0.5]], "relaxed_in": "r²SCAN", "starting_structure": "a calculated one from the Alexandria database"}, "ground_state": {"method": "r²SCAN", "program": "dft", "energy_above_hull_meV_per_atom": 58, "magnetic_order": "none"}, "notes_on_the_results": {"notes": ["The free electrons' plasma energy is 5.77 eV (5.2 across c and 6.7 along c). The plasmon is given for light polarised along c, where the crystal conducts best. That polarisation's ε₁ first rises through zero at 2.43 eV, but with an ε₂ of 11 that is too damped to count as a plasmon. The lowest zero that is sharp, or has little loss, is the plasmon at 19.27 eV.", "Up to 8 eV, the mean ε₂ of the transitions between bands has local peaks of 13 at 4.3 eV and 5.1 at 6.7 eV. For light polarised along c, the ε₂ of the transitions between bands is already over 1 at 0.3 eV, the lowest energy that is looked at, so no onset is given. A clear window, in which it stays under 1 just above the plasmon, is looked for only where the plasmon lies under 5 eV.", "At 633 nm, depending on the polarisation, it reflects 56% across c and 62% along c, a contrast of 6 points.", "The absorption of a small sphere of it in water has no strong, clear peak between 0.5 and 5 eV, but rises to 72 μm² per μm³ by 5 eV. The sphere's plasmon needs ε₁ near −3.5 and a small ε₂.", "From 7.25 eV to 8 eV, the highest that is looked at, ε₁ is negative for one polarisation and positive for another, and that is the widest of several such stretches. But to count as hyperbolic it has to be larger in size than ε₂ in both, and no such range is 0.05 eV wide. Within that stretch it comes nearest at 7.84 eV, where ε is 0.34 + 4.2i across c and −0.82 + 3.4i along c."]}, "run_times": {"this_property": ["r²SCAN single point with independent-particle optics (6 atoms, 864 k-points, 84 bands, k·p interpolation between the k-points): 50 s on 4 vCPUs (AMD EPYC)."]}}